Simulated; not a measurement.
{"formula": "Ca2LaAu", "space_group": "Pnma", "property": "Bader charges", "method": {"name": "r²SCAN, with Bader's analysis of the density", "program": "our DFT code", "known_error": "In our tests on over 100 crystals, our DFT code's and VASP's mean charges of an element differed by 0.01 e in the median, and by about 0.3 e at most, in perchlorates, where our DFT code's match a calculation with all the electrons."}, "notes": ["A Bader charge is not an oxidation state: in a salt it's usually smaller, and in an alloy it also counts how the atoms share the space.", "Our own script averages the atoms' charges, and gives any maximum of the density on a bond between two like atoms of a non-metal or metalloid to those atoms.", "The values leave out spin–orbit coupling.", "The remaining notes are on the crystal's structure and ground state.", "r²SCAN can give a metal moments that are too large, or that the real one lacks, and can choose the wrong order."], "caution": "Some of these results are doubtful; see the notes after them.", "structure": {"cell": {"a": 7.597, "b": 10.634, "c": 6.598}, "sites": [["Ca", "8d", 0.1738, 0.0638, 0.1694], ["La", "4c", 0.0305, 0.25, 0.635], ["Au", "4c", 0.3845, 0.25, 0.4294]], "relaxed_in": "r²SCAN", "starting_structure": "a calculated one from the Alexandria database"}, "values": {"mean_charges_e": null}, "ground_state": {"method": "r²SCAN", "program": "our DFT code", "energy_above_hull_meV_per_atom": 47, "magnetic_order": "ferromagnetic"}, "notes_on_the_results": {"notes": ["A run for this analysis departs from the ground state's: a moment differs by 0.17 μB. So one of the two isn't converged, or they are in different states. For that reason its figures, which follow, don't count as the crystal's values.", "Bader charges, in e, as each element's mean: Ca +1.19, La +0.10 and Au −2.47.", "The atoms' regions have mean volumes, in Å³, of: Ca 18.7, La 47.6 and Au 48.2."]}, "run_times": {"this_property": ["Our DFT code, r²SCAN single point with Bader charges, 2 runs (16 atoms, 180 k-points, spin-polarised): 2.7 to 3.3 min each on 16 vCPUs."]}}